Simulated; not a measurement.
{"material": "amorphous Si₇₂Ba₁₉Mg₉ oxynitride with 59% N", "nominal_atomic_percent": {"Ba": 8.16, "Mg": 3.87, "N": 33.66, "O": 23.39, "Si": 30.93}, "how_its_cells_were_made": "The learned potential PET-MAD-S 1.6 cooled 6 melts of about 101 atoms (starting temperature 3400 to 4200 K) at 76 to 93 K/ps, with its pressure corrected to DFT's, to 45% of their starting temperature, and then to 300 K in a few ps. VASP, in r²SCAN+rVV10 without spin, then relaxed each glass's atoms and volume at 0 K. Springs kept the hot anions from pairing. So fast a quench leaves more disorder than a real glass has, and the composition may really crystallise or unmix.", "cell": "Number 6 of 6. One cell's values scatter about the glass's.", "atoms_in_the_cell": {"Ba": 8, "Mg": 4, "N": 34, "O": 23, "Si": 31}, "structure": {"method": "A learned potential's quench, last relaxed in r²SCAN+rVV10 by our DFT code.", "cubic_cell_side_angstrom": 11.124, "positions_angstrom": {"Ba": [[2.56, 10.89, 7.73], [7.47, 0.92, 2.35], [1.73, 2.69, 10.28], [9.31, 4.96, 4.89], [7.44, 1.78, 6.3], [9.88, 8.55, 2.82], [8.87, 4.42, 8.95], [4.99, 5.81, 8.41]], "Mg": [[5.11, 9.08, 2.96], [0.29, 7.35, 0.05], [8.37, 5.68, 1.1], [4.58, 8.07, 5.79]], "N": [[7.03, 5.63, 2.58], [6.43, 10.32, 8.76], [1.22, 2.34, 7.6], [2.27, 9.96, 10.5], [10.83, 9.33, 0.24], [8.04, 10.04, 11.07], [1.35, 4.82, 3.65], [10.36, 0.22, 6.89], [8.73, 7.55, 0.12], [3.59, 8.42, 0.86], [5.12, 10.44, 6.29], [8.05, 9.75, 6.35], [3.25, 6.32, 5.37], [8.95, 6.95, 7.21], [6.79, 1.45, 10.61], [8.1, 7.33, 4.61], [2.06, 6.97, 10.19], [2.95, 8.93, 3.36], [4.06, 8.56, 8.98], [10.81, 6.34, 9.24], [4.96, 4.42, 4.06], [10.04, 5.46, 2.32], [0.91, 11.08, 3.39], [4.87, 10.55, 10.9], [1.09, 7.21, 1.91], [0.83, 4.19, 1.26], [4.41, 2.48, 10.69], [10.71, 2.53, 2.75], [6.29, 7.99, 6.96], [9.33, 0.32, 4.27], [2.26, 4.77, 8.53], [5.37, 7.36, 4.08], [6.99, 8.47, 2.2], [0.25, 0.23, 9.42]], "O": [[0.42, 8.14, 7.45], [5.93, 3.88, 6.65], [3.23, 0.08, 1.75], [9.68, 9.14, 8.92], [6.13, 3.26, 1.58], [1.71, 9.43, 5.66], [9.66, 2.91, 6.96], [3.33, 3.53, 6.29], [0.26, 1.96, 5.15], [6.53, 4.4, 10.22], [1.0, 4.78, 6.23], [5.52, 10.92, 3.6], [6.16, 8.15, 10.57], [3.49, 6.29, 2.57], [10.34, 9.14, 5.29], [0.93, 0.69, 0.78], [0.59, 7.0, 5.0], [9.14, 3.74, 0.46], [7.4, 3.14, 3.86], [2.31, 2.22, 2.61], [8.71, 0.55, 8.93], [3.13, 0.18, 4.8], [5.05, 1.88, 5.18]], "Si": [[3.44, 10.09, 0.61], [0.5, 8.36, 5.86], [5.15, 1.03, 10.61], [0.7, 10.55, 10.8], [7.5, 0.04, 9.87], [4.8, 3.5, 5.54], [0.63, 5.67, 2.28], [9.37, 9.02, 10.65], [2.71, 7.7, 2.21], [1.95, 3.79, 7.15], [5.38, 9.29, 9.68], [6.39, 4.15, 3.05], [10.24, 3.85, 1.62], [10.16, 7.51, 8.16], [7.31, 8.47, 0.57], [6.91, 7.14, 3.4], [7.87, 7.86, 6.2], [9.44, 10.47, 5.67], [2.99, 8.3, 10.26], [1.71, 5.72, 5.09], [4.28, 6.05, 4.0], [10.11, 10.9, 8.51], [10.75, 1.15, 3.88], [6.0, 3.17, 11.07], [10.96, 1.93, 6.74], [6.44, 9.7, 7.07], [4.76, 0.27, 4.94], [1.8, 0.74, 2.16], [1.35, 6.01, 9.09], [2.17, 10.12, 4.2], [1.19, 3.37, 2.77]]}}, "density": {"method": "The volume that VASP's r²SCAN+rVV10 gave after the learned potential's quench.", "known_error": "It was 4% from the measured density (root mean square) in 45 oxide glasses and dense films.", "g_per_cm3": 3.51}, "thermal_conductivity": {"method": "Calculated by the harmonic theory of Allen and Feldman, in r²SCAN+rVV10 without spin, by our plane-wave PAW DFT code. That relaxed the cell's atoms again at its volume, to 0.003 eV/Å, and found its force constants by perturbation theory, at 500 eV and Γ. They were interpolated to 4×4×4 wavevectors, with the long-ranged forces of the Born charges. A mode's diffusivity sums its couplings to the others by the heat flux, and we gave that sum's delta function a Gaussian's standard deviation of 1.5 meV, which is four spacings of the lower half of the modes. The modes have Bose–Einstein statistics, and the structure is frozen at every temperature. Anharmonicity, the long free paths of sound waves, any electrons' heat and a film's interfaces are left out.", "known_error": "It usually reads low, and it failed its check on films. For about 55 bulk oxide glasses at room temperature, it gave a median 0.8 of the measured value, and 0.65 to 1.1 for eight in ten. About a quarter of those were measured as diffusivities, which we multiplied by our own heat capacities. For 19 oxide and nitride films the median was 0.8 too, but that range was 0.5 to 1.6, and it predicted the changes between one laboratory's films no better than assuming none. In–Zn and In–Ga–Zn oxides read 0.45 to 0.75, and no oxide of Hf or Zr could be checked. Other temperatures are nearly unchecked, and the cold values can be much lower still, as Si₃N₄'s was at 100 K.", "at_300_k_w_per_m_k": 0.802, "along_x_y_and_z_at_300_k_w_per_m_k": [0.813, 0.845, 0.747], "by_temperature_w_per_m_k": {"100 K": 0.351, "150 K": 0.518, "200 K": 0.642, "250 K": 0.733, "300 K": 0.802, "400 K": 0.894, "500 K": 0.951, "600 K": 0.987}}, "dielectric_response": {"method": "Perturbation theory in r²SCAN+rVV10 by our DFT code, on a shifted 2×2×2 mesh, with the ions' part from the harmonic modes at Γ. One soft mode can dominate that part in a cell.", "known_error": "These weren't themselves checked against measurements. In 356 oxide cells both constants were a median 2% above those of a method in VASP, whose static constant erred by about 25% against measured oxides. That one was 1.6 to 1.8 times too high for five of nine films with much La or Zr, and only 0.4 to 0.6 of the four highest measured constants, those of Nb₂O₅, SrTa₂O₆, LaLuO₃ and a bismuth borate.", "electronic_dielectric_constant": 3.44, "static_dielectric_constant": 9.51, "mean_born_charges_e": {"Ba": 2.69, "Mg": 2.0, "N": -2.31, "O": -1.99, "Si": 3.06}}, "run_times": ["r²SCAN+rVV10 relaxation, perturbation theory with a field and Allen–Feldman sums in our DFT code (100 atoms): 412 s on 16 vCPUs (AMD EPYC)."]}